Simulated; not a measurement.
{"formula": "Y2Ir3PtAl4", "space_group": "P-4m2", "property": "Mössbauer parameters", "of": {"nucleus": "193Ir"}, "method": {"name": "r²SCAN", "program": "dft", "known_error": "These runs use's own PAW data, which differ from the ground state's."}, "notes": ["Spin–orbit coupling is left out, which can move the gradients at and beside Ir and Pt. In our tests it moved some heavy elements' by next to nothing, and Bi's in Bi₂Se₃ by over half."], "structure": {"cell": {"a": 4.147, "c": 10.38}, "sites": [["Y", "2g", 0, 0.5, 0.2462], ["Ir", "1a", 0, 0, 0], ["Ir", "2g", 0, 0.5, 0.6363], ["Pt", "1b", 0.5, 0.5, 0], ["Al", "1c", 0.5, 0.5, 0.5], ["Al", "1d", 0, 0, 0.5], ["Al", "2g", 0, 0.5, 0.8728]], "relaxed_in": "r²SCAN", "starting_structure": "a calculated one from the Alexandria database"}, "values": {"sites": {"Ir1": {"isomer_shift_mm_per_s": 0.27, "quadrupole_splitting_mm_per_s": 2.57, "Vzz_1e21_V_per_m2": 16.7, "asymmetry": 0, "Vzz_axis": "along c"}, "Ir2": {"isomer_shift_mm_per_s": 1.73, "quadrupole_splitting_mm_per_s": -1.56, "Vzz_1e21_V_per_m2": -10.1, "asymmetry": 0.09, "Vzz_axis": "along c (towards a neighbouring Al)"}}, "mean_isomer_shift_mm_per_s": 1.24}, "ground_state": {"method": "r²SCAN", "program": "dft", "energy_above_hull_meV_per_atom": 56, "magnetic_order": "none"}, "notes_on_the_results": {"notes": ["The parameters are for atoms at rest. Velocities are for the γ ray of 73 keV. The splitting has the sign of eQVzz, for the ground level's tabulated quadrupole moment Q of +751 mb (Stone, IAEA, INDC(NDS)-0833, 2021). A site's number counts its element's sites in the structure's order.", "By Löwdin's projections in the DFT code, Ir1's d orbitals hold 8.19 electrons, and dxy + dx²−y² − (dxz + dyz)/2 − dz² is −0.12, with z along the axis of Vzz; Ir2's d orbitals hold 8.30 electrons, and dxy + dx²−y² − (dxz + dyz)/2 − dz² is +0.05, with z along the axis of Vzz. These counts move charge from anions to cations, so they compare only between sites with like neighbours, and to about 0.03 electron. A positive imbalance makes Vzz more positive, but uneven p orbitals, which aren't counted, often outweigh it.", "The isomer shift is against Ir metal, from the density at the nucleus by a straight line that is fitted to the measured shifts of 7 sites. So few sites make the known error itself unsure, and five of them are complex ions, which we calculated in salts of our own choice."]}, "run_times": {"this_property": ["r²SCAN single point with electric field gradients (10 atoms, 2,250 k-points): 2.2 min on 4 vCPUs (Intel Xeon).", "r²SCAN single point with electric field gradients on a coarser k-mesh as a check (10 atoms, 1,014 k-points): 30 s on 4 vCPUs (Intel Xeon).", "r²SCAN single point (10 atoms, 486 k-points): 31 s on 4 vCPUs (AMD EPYC).", "Together these used 13 vCPU-minutes."]}}